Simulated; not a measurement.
{"property": "capture of carriers at a defect's level", "host": "β-Si₃N₄", "formula": "Si3N4", "space_group": "P6_3/m", "defect": "C on a site of Si", "symbol": "C_Si", "level": "(-2/-3)", "series": ["Capture at the levels of C_Si in β-Si₃N₄", "Capture at the (-2/-3) level of C_Si in β-Si₃N₄, alone and with a neighbouring defect", "Capture at the (-2/-3) level of defects on a site of Si in β-Si₃N₄", "Capture at the (-2/-3) level of C on a cation's site, in several hosts"], "method": "Every value is calculated by DFT, and not measured, in our plane-wave PAW DFT code. Each is under its method's name: the screened hybrid HSE06; DD-r²SCAN, which is r²SCAN with a share of 1/ε∞ = 0.248 of unscreened exact exchange; the middle-range hybrid HISS; or plain r²SCAN, whose gap is too narrow. The cell has 168 sites, on r²SCAN's lattice, with one mean-value k-point and smooth cutoffs centred on 480 eV (HSE06 and HISS) and 510 eV (DD-r²SCAN and r²SCAN). Each charge's start came from a search of many sites, shapes and spins in r²SCAN and HSE06, on an earlier build. HSE06 relaxed those starts. To find two states that a downhill path joins, one charge's structure is then given the other charge and relaxed. Each method relaxed both states at those spins, and followed each along the line through the minima, with closed shells kept unpolarised. Lower electronic states were searched for at both minima's structures, and not at the other points. The points take a looser SCF tolerance than the default, which moved a test's energy by under 0.2 meV. Where the carrier leaves its orbital on the defect, the difference of the two curves is extended as a straight line. Levels have Kumagai and Oba's correction (Phys. Rev. B 89, 195205), and count from that method's own band edges. The ions beyond the cell are added, as a second vibration that a point charge displaces, to the relaxation energies, Huang–Rhys factors, light, barriers and cross-sections. Cross-sections follow Alkauskas, Yan and Van de Walle (Phys. Rev. B 90, 075202), on each method's anharmonic curves. All take HSE06's electron–phonon coupling with the bands within 26 meV of the edge, uncorrected for the cell's charge, and a point charge's Sommerfeld factor at HSE06's harmonic mean mass. That analysis is by our own code. There is no spin–orbit coupling, dispersion term, vibrational entropy or narrowing of the gap by vibrations.", "lab_check": {"result": "This kind missed most of the marks that were set before it was compared with measurements. Only its levels passed. The figures are HSE06's, mostly for Si, Ge and GaN, and no gate oxide or silicon nitride was checked.", "levels": "Passed in HSE06 and DD-r²SCAN, and missed in the other two. 55 of 57 were found, and missed by 0.13 eV on average (10% of the gap), and by up to 0.67. DD-r²SCAN's missed by 0.13, HISS's by 0.18 and r²SCAN's by 0.28. Differences within a host missed by 0.14 eV, which is 90% of their mean size, though those over 0.2 eV had the right sign in 93% of pairs. The only three in oxides (Ga₂O₃ and ZnO) were all about 0.4 eV too shallow (34 to 71% of their depth). HSE06's gaps of GaN and AlN are 8% too narrow, and the other hybrids' 5 to 16% too wide. Oxides' gaps may be further off.", "relaxation_energies": "Missed. 20 were too large by 0.17 eV on average (53% of the measured mean), as an offset and not a factor, and the other hybrids' were larger still. In GaN about 0.07 eV of that comes from how the measured ones are defined. Changes within a host were good to 28%, and those over 0.1 eV had the right sign in 96% of pairs. Ten phonon energies were 37% too low, largely as they leave out the ions beyond the cell.", "light": "Missed. All 16 energies were too low, by 0.45 eV on average (17%; DD-r²SCAN's missed by 12% and HISS's by 11%) and by up to 1.3 in ZnO, though changes over 0.2 eV within a host all had the right sign. Ten widths in GaN were within 11% on average, but their order was unreliable.", "cross_sections": "Missed badly. 30 of 44 got a value. The 16 that release under three times their relaxation energy were off by a median factor of 10, and by up to 10⁵. The other 14 were off by a median factor of about 6,000, and by up to 10¹⁰ or more, nearly all too low, as were all 7 at attractive centres.", "barriers": "Missed. The cross-sections' own had a value for only 11, which missed by 0.02 eV on average, or as much as their size. Of the 16 classical barriers on the curves, 8 were under 0.1 eV, and the rest were 0.12 to 2.3 eV. So a high barrier or a small cross-section here doesn't show that the real capture is slow."}, "known_error": "A random sample, of 69 levels of 25 defects, was repeated in HSE06 in a cell about twice as large, at one k-point. In gaps over 2 eV the levels moved by 0.3% of the gap on average, the relaxation energies by 1.5% of their mean and the barriers by 5% of theirs. In narrower gaps those were 1.3%, 7% and 27%, the last mostly in a few cases. Cross-sections typically moved under twofold, but at worst by over 10⁵ (in Ge). By the later, fuller set of those repeats, about one in nine distances between the minima, and one in seven Huang–Rhys factors, moved by 10% or more. Searching 26 crossings in all coordinates changed their barriers by about 20% of their mean, and lowered 5 by over 0.1 eV. In a small cell, VASP's HSE06 repeated 172 sums of the two relaxation energies to 0.3% of their mean in the wider gaps, and to 0.5% in the narrower. In one more it ended in another electronic state, and was 55% higher. A barrier that rests on an extended curve is rough. Searching 61 defects again, with three times the random moves, found a lower state at 7 of their 183 stable charges (4%).", "definitions": "Q is the mass-weighted distance along the straight line from the higher charge's minimum (x = 0) to the lower's (x = 1). A charge's relaxation energy is its energy at the other's structure above its own minimum. Its phonon energy is from the cell's curvature along Q about that minimum, and its Huang–Rhys factor counts the phonons in its relaxation. A barrier on the curves is the least classical energy at which the two states meet, with the carrier at its band's edge. Tunnelling or a crossing off the line can make a real activation energy far lower, and a repulsive centre's field adds to it. Marcus's is (released − λ)²/4λ, for the mean relaxation energy λ, where the two are within twofold. A capture is inverted if it releases more than the final charge's relaxation energy. Light's energies are vertical ones, between the level and that band's edge. They're given where they lie in the gap and both charges keep the carrier on the defect, and don't show that it glows. A width is at half height, for a Gaussian. It takes one vibration along the line for all those in the cell, and so is narrower than they would give wherever soft and stiff ones both take part. A cross-section is for direct capture by many phonons alone, into one final structure, and is the coefficient over √(3kT/m), with the density-of-states mass. It leaves out capture through excited or hydrogen-like states, other vibrations, Auger capture and light, so a real one can be far larger. The carrier is taken to be in its band, though many oxides trap holes by themselves. A host's atom between the sites, with an empty site beside it, has sometimes just swung aside by about 1 Å, with its bonds whole. A small v is a vacancy.", "notes_with_values_in_HSE06_unless_they_name_another_method": ["Some of these results are doubtful; see the notes after them."], "band_gap_eV": {"HSE06": 5.77, "DD-r²SCAN": 6.95, "HISS": 6.62, "r²SCAN": 4.99}, "level_above_valence_band_eV": {"HSE06": 5.38, "DD-r²SCAN": 5.8, "HISS": 5.88, "r²SCAN": 4.62}, "distance_between_the_minima_u½Å": {"HSE06": 5.43, "DD-r²SCAN": 5.49, "HISS": 5.6, "r²SCAN": 5.34}, "longest_move_of_an_atom_Å": {"HSE06": 0.91, "DD-r²SCAN": 0.89, "HISS": 0.89, "r²SCAN": 0.9}, "part_of_each_relaxation_energy_from_ions_beyond_the_cell_eV": 0.21, "states": [{"charge": -2, "net_spin_μB": 0, "structure_in_HSE06": "One C lies 0.90 Å from a 4-fold site of Si, with 3 N at 1.50 to 1.52 Å and 1 Si at 1.95 Å.", "relaxation_energy_eV": {"HSE06": 1.72, "DD-r²SCAN": 1.8, "HISS": 1.96, "r²SCAN": 1.57}, "phonon_energy_meV": {"HSE06": 60, "DD-r²SCAN": 60, "HISS": 63, "r²SCAN": 57}, "Huang_Rhys_factor": {"HSE06": 27.0, "DD-r²SCAN": 28.0, "HISS": 30.0, "r²SCAN": 25.0}}, {"charge": -3, "net_spin_μB": 1, "structure_in_HSE06": "One C lies 0.93 Å from a 4-fold site of Si, with 2 N at 1.45 Å and 1 Si at 1.94 Å. Of the host's other atoms, these have drawn together: N–Si from 3.11 to 1.89 Å.", "relaxation_is_a_rough_one_from_an_extended_curve_in": "HSE06, DD-r²SCAN, HISS and r²SCAN", "relaxation_energy_eV": {"HSE06": 2.86, "DD-r²SCAN": 3.28, "HISS": 3.48, "r²SCAN": 2.62}, "phonon_energy_meV": {"HSE06": 54, "DD-r²SCAN": 56, "HISS": 57, "r²SCAN": 53}, "Huang_Rhys_factor": {"HSE06": 51.0, "DD-r²SCAN": 57.0, "HISS": 58.0, "r²SCAN": 47.0}}], "electron_capture": {"reaction": "C_Si(-2) + e⁻ → C_Si(-3)", "centre": "repulsive", "energy_released_eV": {"HSE06": 0.39, "DD-r²SCAN": 1.15, "HISS": 0.75, "r²SCAN": 0.37}, "barrier_rests_on_an_extended_curve_in": "DD-r²SCAN", "Marcus's_barrier_eV": {"HSE06": 0.4, "DD-r²SCAN": 0.19, "HISS": 0.36, "r²SCAN": 0.36}, "absorbed_light_that_frees_the_carrier_eV": {"HSE06": 2.11, "DD-r²SCAN": 2.95, "HISS": 2.7, "r²SCAN": 1.93}, "doubts_on_the_cross_section": "A point charge overstates the repulsion of so heavy or weakly screened a carrier.", "direct_multiphonon_cross_section_at_300_K_cm²": {"HSE06": "under 1e-24", "DD-r²SCAN": "under 1e-24", "HISS": "under 1e-24", "r²SCAN": "under 1e-24"}, "in_HSE06": {"coupling_eV_per_u½Å": 0.0061, "coupling_taken_at": "C_Si(-3)", "Sommerfeld_factor_at_300_K": 1.1e-05}}, "hole_capture": {"reaction": "C_Si(-3) + h⁺ → C_Si(-2)", "centre": "attractive", "energy_released_eV": {"HSE06": 5.38, "DD-r²SCAN": 5.8, "HISS": 5.88, "r²SCAN": 4.62}, "barrier_on_the_curves_eV": {"HSE06": "not found, as the level stops moving", "DD-r²SCAN": "not found, as the level stops moving", "HISS": "not found, as the level stops moving", "r²SCAN": "not found, as the level stops moving"}, "Marcus's_barrier_eV": {"HSE06": 1.04, "DD-r²SCAN": 1.05, "HISS": 0.92, "r²SCAN": 0.76}, "emitted_light_eV": {"HSE06": 3.65, "DD-r²SCAN": 4.0, "HISS": 3.92, "r²SCAN": 3.05}, "its_width_at_0_K_eV": {"HSE06": 0.41, "DD-r²SCAN": 0.42, "HISS": 0.41, "r²SCAN": 0.42}, "no_cross_section": "The curves give none."}, "agreement_between_methods": {"the_level_lies": {"in the gap's upper half": "HSE06, DD-r²SCAN, HISS and r²SCAN"}, "the_electron's_capture_is": {"not inverted": "HSE06, DD-r²SCAN, HISS and r²SCAN"}, "the_hole's_capture_is": {"inverted": "HSE06, DD-r²SCAN, HISS and r²SCAN"}, "range_of_λ_among_the_hybrids_as_percent_of_its_mean": 17}, "atoms_in_HSE06": {"orbital_that_takes_the_carrier": "By Löwdin's projections at x = 0.5 and one k-point, which can make like atoms differ, it has 50% on C1 (mostly p), 16% on N1 (mostly p) and 6% on N3 (mostly p), and 2% on the half of the atoms that is furthest from the defect.", "bonds_and_near_distances_that_change_most_Å_from_-2_to_-3": ["N1–Si4 3.063 → 1.888", "N1–C1 1.500 → 2.510", "Si4–N6 1.746 → 2.093", "Si1–N5 1.900 → 2.132", "N3–C1 1.521 → 1.453", "Si1–N4 1.738 → 1.804"], "columns": "atom | place at x = 0, in Å from the defect's middle | move to x = 1, in Å | moments at x = 0 and 1, in μB | Bader charges likewise", "nearest_atoms": ["C1 | 0.00 0.00 0.00 | -0.01 -0.23 0.16 | 0.00 0.56 | 0.44 0.10", "N1 | 0.04 1.38 -0.58 | 0.61 0.49 -0.46 | 0.00 0.03 | -1.95 -2.33", "N2 | 1.25 -0.54 0.64 | 0.01 -0.14 0.08 | 0.00 0.06 | -1.95 -1.99", "N3 | -1.28 -0.51 0.65 | -0.01 -0.16 0.06 | 0.00 0.10 | -1.97 -2.01", "Si1 | 0.00 0.31 -1.92 | 0.09 0.07 0.25 | 0.00 0.03 | 3.16 3.13", "Si2 | -2.19 -1.06 -0.72 | -0.02 -0.02 0.02 | 0.00 0.02 | 3.18 3.17", "N4 | -1.46 -0.59 -2.20 | 0.04 0.08 0.09 | 0.00 0.01 | -2.40 -2.38", "Si3 | -2.07 -0.95 2.16 | -0.03 -0.07 0.04 | 0.00 0.03 | 3.16 3.17", "N5 | -0.02 1.35 -3.51 | -0.03 0.02 -0.04 | 0.00 0.00 | -2.37 -2.33", "Si4 | 2.76 2.78 -0.68 | -0.41 -0.16 -0.07 | 0.00 0.00 | 3.19 3.17", "N6 | 4.17 3.81 -0.68 | -0.08 -0.02 -0.01 | 0.00 0.00 | -2.40 -2.33"]}, "curves_in_HSE06": {"columns": "x | Q in u½Å | the cell's energy in eV above its own minimum, of C_Si(-2) | of C_Si(-3). Brackets mark a point that the curve leaves out, as one charge's electrons are changing their state there or before it, and a dash one that wasn't obtained.", "points": ["-0.36 | -1.95 | 2.635 | (4.162)", "-0.28 | -1.51 | 1.434 | (2.968)", "-0.20 | -1.06 | 0.628 | (2.168)", "-0.13 | -0.69 | 0.240 | (1.782)", "0.00 | 0.00 | 0.000 | (1.537)", "0.12 | 0.68 | 0.154 | (1.647)", "0.25 | 1.36 | 0.483 | (1.760)", "0.38 | 2.04 | 0.830 | 1.576", "0.50 | 2.72 | 1.100 | 1.200", "0.62 | 3.40 | 1.260 | 0.790", "0.75 | 4.07 | 1.333 | 0.413", "0.88 | 4.75 | 1.384 | 0.123", "1.00 | 5.43 | 1.518 | 0.000", "1.14 | 6.19 | 1.964 | 0.230", "1.22 | 6.62 | 2.471 | 0.640", "1.31 | 7.09 | 3.374 | 1.449", "1.39 | 7.53 | 4.659 | 2.656"]}, "host_crystal": {"primitive_cell_Å": ["0.0000 0.0000 -2.9061", "3.8027 -6.5865 0.0000", "-7.6055 0.0000 0.0000"], "supercell_matrix": [[0, 2, 1], [0, 1, -1], [-4, -1, 0]], "nearest_image_Å": 13.2, "means_over_directions_in_r²SCAN": {"optical_permittivity": 4.02, "static_permittivity": 7.75, "mean_longitudinal_optical_phonon_meV": 130}, "masses_of_one_band_and_valley_in_HSE06": {"electron": {"density_of_states": 0.71, "harmonic_mean": 0.47}, "hole": {"density_of_states": 1.0, "harmonic_mean": 0.96}}}, "notes_on_the_results": {"notes_with_values_in_HSE06_unless_they_name_another_method": ["C_Si(-3) is never the lowest charge (a negative U), by at least 0.01 eV: -2 and -4 are equal at 5.37 eV from the valence band's edge.", "In HSE06, DD-r²SCAN, HISS and r²SCAN the level stops moving along the line before it reaches the valence band. An excited state, which an extended curve may follow, or other motions could still take it there, so this doesn't show that holes are captured slowly.", "In HSE06, DD-r²SCAN, HISS and r²SCAN an atom moves by over 0.6 Å, so one straight vibration describes the change only roughly.", "In DD-r²SCAN and HISS the carrier changes its orbital on the defect between the minima. The curves keep to one orbital, so barriers beyond that change are less sure."]}, "run_times": ["HSE06 relaxation and search for lower electronic states in our DFT code, 3 runs (168 atoms): 16 to 21 s each on one H100.", "HSE06 in our DFT code: both charges' relaxations, the points of both curves, and the searches for lower electronic states (168 atoms): 146 s on one H100.", "HSE06 relaxation of the perfect supercell, and band edges in the primitive cell, in our DFT code (168 atoms): 27 s on one H200.", "HSE06 electron–phonon couplings with the band edges in our DFT code (168 atoms): 70 s on one H100.", "DD-r²SCAN in our DFT code: both charges' relaxations, the points of both curves, and the searches for lower electronic states (168 atoms): 181 s on one H100.", "DD-r²SCAN relaxation of the perfect supercell, and band edges in the primitive cell, in our DFT code (168 atoms): 17 s on one H200.", "HISS in our DFT code: both charges' relaxations, the points of both curves, and the searches for lower electronic states (168 atoms): 194 s on one H100.", "HISS relaxation of the perfect supercell, and band edges in the primitive cell, in our DFT code (168 atoms): 37 s on one H200.", "r²SCAN in our DFT code: both charges' relaxations, the points of both curves, and the searches for lower electronic states (168 atoms): 776 s on 32 vCPUs (AMD EPYC 9755).", "r²SCAN relaxation of the perfect supercell, and band edges in the primitive cell, in our DFT code (168 atoms): 12 s on 32 vCPUs (AMD EPYC)."]}